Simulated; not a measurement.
{"formula": "SrEuCl4", "space_group": "P4/mmm", "property": "band gap", "method": {"name": "HSE06, without phonons or spin–orbit coupling", "program": "our DFT code", "known_error": "In our tests on three rock-salt chalcogenides of divalent europium, HSE06's gap was 1 to 1.5 eV narrower than the measured one, and we have no test on its other compounds."}, "notes": ["The least direct gap is taken within one spin.", "With divalent europium this gap depends on the code: VASP's is usually about 0.3 eV narrower than our DFT code's.", "HSE06 with spin–orbit coupling isn't set up here for magnets.", "The remaining notes are on the crystal's structure and ground state.", "r²SCAN can make the volume of a compound of divalent Eu 5% too small.", "r²SCAN puts europium's filled 4f states too high, so the real gap may be much wider than r²SCAN's.", "r²SCAN+rVV10 can choose the wrong magnetic order, or give one to a crystal that really has none."], "caution": "The crystal's structure or ground state is in some doubt; see the notes after the results.", "values": {"band_gap_eV": 3.74, "gap_type": "indirect", "valence_top_at": "M", "conduction_bottom_at": "Γ", "least_direct_gap_eV": 3.77, "least_direct_gap_at": "M", "band_gap_with_spin_orbit_eV": null}, "structure": {"cell": {"a": 4.895, "c": 6.926}, "sites": [["Sr", "1a", 0, 0, 0], ["Eu", "1d", 0.5, 0.5, 0.5], ["Cl", "4i", 0, 0.5, 0.2514]], "relaxed_in": "r²SCAN+rVV10", "starting_structure": "a calculated one from the Open Quantum Materials Database"}, "ground_state": {"method": "r²SCAN+rVV10", "program": "our DFT code", "energy_above_hull_meV_per_atom": 17, "band_gap_eV": 1.43, "magnetic_order": "ferromagnetic", "kind_of_order_is_decided_in_this_method": false}, "notes_on_the_results": {"notes": ["Both edges belong to the majority spin.", "The remaining notes are on the crystal's structure and ground state.", "The magnetic order is undecided, since the lowest states are too close to rank with confidence.", "The gap depends on the order: in r²SCAN+rVV10 and on the same k-points, another state, with opposed spins and no net moment, has a gap that is 0.12 eV wider."]}, "run_times": {"this_property": ["Our DFT code, HSE06 single point with band energies (6 atoms, 75 k-points, bands at 5 k-points, spin-polarised): 38 s on 16 vCPUs (Intel Xeon)."]}}